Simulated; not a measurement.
{"formula": "LaY4Te5", "space_group": "Immm", "property": "plasma frequency and Fermi velocity", "method": {"name": "r²SCAN+rVV10", "program": "The DFT code and BoltzTraP2 26.3.1", "known_error": "In our tests on 28 metals, its plasma frequencies missed the measured ones by 13% in the median and were mostly too high, most of all in the magnets Fe and FeSn, at 1.7 and 2.6 times the measured."}, "notes": ["BoltzTraP2 interpolated the bands from 850 irreducible k-points. The sums over the Fermi surface are at 300 K, without spin–orbit coupling. The plasma frequency is Drude's, unscreened. All electrons are taken to have one mean free path λ, which isn't calculated. Correlations that make electrons heavier are left out."], "structure": {"cell": {"a": 4.354, "b": 6.214, "c": 22.087}, "sites": [["La", "2a", 0, 0, 0], ["Y", "4i", 0, 0, 0.2037], ["Y", "4i", 0, 0, 0.402], ["Te", "2d", 0.5, 0, 0.5], ["Te", "4j", 0.5, 0, 0.1069], ["Te", "4j", 0.5, 0, 0.3023]], "relaxed_in": "r²SCAN+rVV10", "starting_structure": "a calculated one from the Alexandria database"}, "values": {"plasma_frequency_eV": 5.06, "rms_fermi_velocity_1e5_m_per_s": 6.99, "resistivity_times_mean_free_path_1e-16_ohm_m2": 14.2, "lowest_plasma_frequency_eV": 4.59, "highest_plasma_frequency_eV": 5.39, "resistivity_times_mean_free_path_along_best_axis_1e-16_ohm_m2": 12.6, "resistivity_times_mean_free_path_along_worst_axis_1e-16_ohm_m2": 17.3}, "ground_state": {"method": "r²SCAN+rVV10", "program": "dft", "energy_above_hull_meV_per_atom": 35, "magnetic_order": "none"}, "notes_on_the_results": {"notes": ["The plasma frequency is 5.39 eV along b, 5.15 along c and 4.59 along a, with a root mean square of 5.06. On their own k-mesh, these sums have 0.60 states per eV and atom at the Fermi level.", "The resistivity times λ is 12.6 × 10⁻¹⁶ Ω m² along b, 13.6 along c and 17.3 along a, with a harmonic mean of 14.2."]}, "run_times": {"this_property": ["r²SCAN+rVV10 single point with band energies, 7 runs (10 atoms, 160 k-points): from 11 s (bands at 59 k-points) to 36 s (bands at 850 k-points) on 16 vCPUs (AMD EPYC), summing to 2.8 min.", "BoltzTraP2, band interpolation and Boltzmann transport, 4 runs (10 atoms): from 6 s (7 bands, 59 irreducible k-points) to 9 s (8 bands, 128 irreducible k-points) on 4 vCPUs (AMD EPYC), summing to 29 s.", "Together these used 46 vCPU-minutes."]}}